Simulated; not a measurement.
{"formula": "CaLaON", "space_group": "P4/mmm", "property": "effective masses", "method": {"name": "r²SCAN without spin–orbit coupling or phonons, as the bare bands' conductivity masses, averaged over each edge's carriers at 300 K", "program": "The DFT code and BoltzTraP2 26.3.1"}, "notes": ["A carrier's mass is the harmonic mean over directions.", "The distance to the next band is the least at one k-point, among the states within 0.1 eV of the edge."], "caution": "Some of these results are doubtful; see the notes after them.", "structure": {"cell": {"a": 3.636, "c": 5.03}, "sites": [["Ca", "1a", 0, 0, 0], ["La", "1d", 0.5, 0.5, 0.5], ["O", "1c", 0.5, 0.5, 0], ["N", "1b", 0, 0, 0.5]], "relaxed_in": "r²SCAN", "starting_structure": "a calculated one from the Open Quantum Materials Database"}, "values": {"electron_mass_mₑ": 0.4, "electron_masses_by_direction_mₑ": {"in the ab plane": 0.29, "along c": 1.6}, "electron_density_of_states_mass_mₑ": 0.5, "effective_density_of_conduction_states_at_300_K_per_cm3": 9e+18, "conduction_bottom_at": "Γ", "distance_to_the_next_conduction_band_eV": 2.25, "hole_mass_mₑ": 0.63, "hole_masses_by_direction_mₑ": {"in the ab plane": 0.47, "along c": 2.0}, "hole_density_of_states_mass_mₑ": 1.4, "effective_density_of_valence_states_at_300_K_per_cm3": 4.3e+19, "valence_top_at": "M", "distance_to_the_next_valence_band_eV": 0.0}, "ground_state": {"method": "r²SCAN", "program": "dft", "energy_above_hull_meV_per_atom": 71, "magnetic_order": "none"}, "notes_on_the_results": {"notes": ["Two bands meet at the valence top, to within 5 meV.", "The gap of these bands, 0.44 eV, is well under HSE06's with spin–orbit coupling, 0.90, so a light band's mass is probably too light.", "The remaining notes are on the crystal's structure and ground state.", "The crystal's relaxation moved far from the starting structure.", "The crystal's relaxation began in space group Pmma with 8 atoms in the primitive cell, and ended within 0.03 Å of the higher symmetry of space group P4/mmm.", "In r²SCAN, a gap as narrow as this crystal's is often half the real one, or less."], "on_the_method": {"known_error": "These bands' gap is far from HSE06's, which our tests don't cover, and a light band's mass can then be off by a factor of two or more."}}, "run_times": {"this_property": ["r²SCAN single point with band energies, 6 runs (4 atoms, 360 k-points): from 5 s (bands at 90 k-points) to 11 s (bands at 320 k-points) on 4 vCPUs (AMD EPYC), summing to 48 s.", "BoltzTraP2, band interpolation and Boltzmann transport (4 atoms, 4 bands, 756 irreducible k-points): 46 s on 4 vCPUs (AMD EPYC).", "Together these used 6.3 vCPU-minutes."]}}